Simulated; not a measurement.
{"formula": "CeCu3Fe4O12", "space_group": "Im-3", "property": "relaxed structure and formation energy", "method": {"name": "r²SCAN+U (U = 1 eV on Ce and 2.5 eV on Fe)", "program": "dft", "known_error": "On oxides and halides of Ce and uranium in our tests, it missed measured formation enthalpies by 0.04 eV per atom on average."}, "notes": ["A learned potential took the relaxation's first steps, and DFT finished it. No distortion of lower symmetry was looked for, except any that an order of spins or orbitals brings, so the crystal may be unstable against one.", "The hull is built from a list of measured and predicted phases of these elements, in the same method. Most of those were relaxed by a learned potential and then loosely by DFT, which in a few left the potential's cell as it was.", "The energies of the metals with a U, and of O₂, F₂ and Cl₂, each have a shift that is fitted to measured formation enthalpies.", "The states at the Fermi level are averaged over about 0.1 eV.", "The formation energy is relative to Ce's fitted energy, fcc Cu, Fe's fitted energy and O₂'s fitted energy.", "Our list of phases has no other structure of this formula, so none was compared.", "r²SCAN binds monovalent Cu in oxides too weakly against divalent Cu and the metal, by about 0.1 eV for each Cu atom in our test against measurement. So it makes Cu₂O unstable against CuO and Cu, though the real one is stable.", "r²SCAN+U can choose the wrong magnetic order, or give one to a crystal that really has none."], "caution": "Some of these results are doubtful; see the notes after them.", "values": {"formation_energy_eV_per_atom": -1.637, "energy_above_hull_meV_per_atom": 44, "band_gap_eV": 0.0, "states_at_fermi_level_per_eV_per_atom": 0.3, "unenhanced_sommerfeld_coefficient_mJ_per_K2_per_mol_of_atoms": 0.72, "density_g_per_cm3": 6.12, "volume_Å3_per_atom": 10.13, "magnetic_order": "antiferromagnetic", "kind_of_order_is_decided_in_this_method": true, "net_moment_μB_per_formula_unit": 0.0, "dimensions_of_bonding": 3, "is_polar": false, "nearest_neighbours_Å": {"Cu–O": 1.89, "Fe–O": 1.99, "Ce–O": 2.57}, "neighbours": {"Ce": "12 O at 2.57 Å [CeO₁₂ icosahedron]", "Cu": "4 O at 1.89 Å [CuO₄ square, angles 81 to 99°]", "Fe": "6 O at 1.99 Å [FeO₆ octahedron]", "O": "1 Cu at 1.89 Å, 2 Fe at 1.99 Å and 1 Ce at 2.57 Å"}, "shortest_distances_of_other_pairs_Å": {"Ce–Fe": 3.2, "Cu–Fe": 3.2, "Ce–Cu": 3.7, "Cu–Cu": 3.7, "Fe–Fe": 3.7}, "lowest_mixture_of_other_formulas": [{"formula": "Fe2O3", "space_group": "R-3c", "share_of_atoms": 0.5, "formation_energy_eV_per_atom": -1.703, "structure_is_from": "the Materials Project"}, {"formula": "Cu3O4", "space_group": "P2_1/c", "share_of_atoms": 0.35, "formation_energy_eV_per_atom": -0.753, "structure_is_by_analogy": true}, {"formula": "CeO2", "space_group": "Fm-3m", "share_of_atoms": 0.15, "formation_energy_eV_per_atom": -3.768, "structure_is_from": "the Materials Project"}], "energy_above_that_mixture_meV_per_atom": 44}, "structure": {"cell": {"a": 7.4}, "sites": [["Ce", "2a", 0, 0, 0], ["Cu", "6b", 0, 0.5, 0.5], ["Fe", "8c", 0.25, 0.25, 0.25], ["O", "24g", 0, 0.1659, 0.3052]], "relaxed_in": "r²SCAN+U (U = 1 eV on Ce and 2.5 eV on Fe)", "before_relaxation": {"source": "a calculated one from the Materials Project", "space_group": "Im-3", "cell": {"a": 7.494}, "sites": [["Ce", "2a", 0, 0, 0], ["Cu", "6b", 0, 0.5, 0.5], ["Fe", "8c", 0.25, 0.25, 0.25], ["O", "24g", 0, 0.1649, 0.3048]]}}, "measured": ["The measured magnetic order of its Fe atoms is antiferromagnetic, by magnetic susceptibility and neutron diffraction, on a powder (Yamada et al., Inorganic Chemistry, 2014).", "A real order can be non-collinear, or repeat over a longer distance than any of the few arrangements that are calculated."], "notes_on_the_results": {"notes": ["Through its 12 O, Ce shares faces with 8 Fe, and edges with 6 Cu. Through its 4 O, Cu shares edges with 2 Ce, and corners with 8 Fe. Through its 6 O, Fe shares faces with 2 Ce, and corners with 6 Cu and 6 Fe (Fe–O–Fe 136°).", "The relaxed crystal is itself among the listed phases, one from the Materials Project, and the Materials Project or the COD lists a sample in its space group.", "Against the structure on which the magnetic orders were first compared, the lowest one's relaxation shifts atoms by up to 0.06 Å.", "Occupations of the f and d shells' natural orbitals, out of 1 for each spin, with U = 1 eV on Ce and 2.5 eV on Fe: Ce, majority 0.14 × 3, 0.02 × 4 and minority 0.10 × 3, 0.02 × 4; Fe, majority 1.00, 0.99 × 2, 0.98 × 2 and minority 0.28 × 2, 0.11, 0.09 × 2.", "The electrons with a U may settle in several states, and this is the lowest that a search found in this cell.", "Its Fermi level lies about 0.1 eV above a gap of about 0.6 eV, with 2 electrons between them for every 40 atoms.", "The crystal comes out as a metal with its U, which suits insulators: a U favours moments, and an order of charges or orbitals that would open a gap can be missed."]}, "run_times": {"relaxation_and_ground_state": ["r²SCAN+U single point, 8 runs: from 17 s (20 atoms, 6×6×6 k-mesh, light settings) to 8.2 min (40 atoms, 3×3×3 k-mesh, spin-polarised, light settings) on 4 vCPUs (AMD EPYC), summing to 15 min.", "r²SCAN+U single point, 12 runs (spin-polarised): from 34 s (20 atoms, 6×6×6 k-mesh, light settings) to 4.2 min (40 atoms, 108 k-points, light settings) on 16 vCPUs (AMD EPYC), summing to 18 min.", "r²SCAN+U single point, 2 runs (40 atoms, 108 k-points, spin-polarised, light settings): 6.8 to 8.8 min each on 32 vCPUs (AMD EPYC).", "r²SCAN+U search for the lowest filling of the orbitals, 2 runs (spin-polarised, light settings): 87 s (20 atoms, 3×3×3 k-mesh) and 88 s (40 atoms, 2×2×2 k-mesh) on 4 vCPUs (AMD EPYC).", "r²SCAN+U relaxation, 5 runs (spin-polarised): from 1.8 min (20 atoms, 6×6×6 k-mesh, 8 steps) to 7.8 min (20 atoms, 6×6×6 k-mesh, 11 steps) on 16 vCPUs (AMD EPYC), summing to 22 min.", "r²SCAN+U single point with band energies (40 atoms, 250 k-points, bands at 48 k-points, spin-polarised): 7.0 min on 16 vCPUs (AMD EPYC).", "Together these used 22 vCPU-hours."]}}